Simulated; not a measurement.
{"formula": "CdV2O6", "space_group": "C2/m", "property": "point defect", "of": {"defect": "O vacancy", "site": ["O", "4i", 0.3338, 0, 0.8706]}, "method": {"name": "r²SCAN supercell at one k-point, searched from several starting structures in PBEsol, corrected for its size, and set against HSE06's band edges", "program": "VASP 6.6.1, with our DFT code for the band edges and the permittivity, and pydefect 0.10.1 for the correction", "known_error": "Seven anion vacancies' levels were 0.6 eV from measured ones on average; formation energies were 0.5 eV off for Schottky and Frenkel pairs, nearly all in halides, and a like calculation of neutral oxygen vacancies was 0.8 eV off."}, "notes": ["In such a compound of V, HSE06's gap may be too wide as well as too narrow, and the levels' depths err with it. The edges' error also passes into the formation energies of charged states, and of those with a shallow or localised carrier.", "The remaining notes are on the crystal's structure and ground state.", "In our tests on thirteen oxides of pentavalent V, the gap in r²SCAN was from 13% narrower than the measured one to 30% wider, and more often wider."], "caution": "Some of these results are doubtful; see the notes after them.", "structure": {"cell": {"a": 9.403, "b": 3.538, "c": 6.979, "beta": 112.48}, "sites": [["Cd", "2a", 0, 0, 0], ["V", "4i", 0.1863, 0, 0.6398], ["O", "4i", 0.0298, 0, 0.6976], ["O", "4i", 0.3051, 0, 0.4361], ["O", "4i", 0.3338, 0, 0.8706]], "relaxed_in": "r²SCAN", "starting_structure": "a measured one from the Crystallography Open Database"}, "values": {"host_band_gap_eV": 3.69, "stable_charges": [2, 1, 0], "further_charges_may_be_stable": true, "transition_levels": [{"charges": "+2/+1", "above_valence_band_eV": 2.21, "below_conduction_band_eV": 1.48}, {"charges": "+1/0", "above_valence_band_eV": null, "below_conduction_band_eV": null}], "formation_energy_with_fermi_level_at_valence_band_top_eV": {"+2": -3.49, "+1": -1.28, "0": null}, "formation_energy_with_fermi_level_in_mid_gap_eV": 0.2, "growth_for_these_energies": {"favours_the_defect": "most", "chemical_potentials_from_elements_at_0_K_eV": {"O": -1.69}, "in_equilibrium_with": ["solid Cd₂V₂O₇ from the Materials Project", "solid V₆O₁₃ from the Materials Project"]}, "opposite_growth": {"chemical_potentials_from_elements_at_0_K_eV": {"O": -1.1}, "in_equilibrium_with": ["O₂ gas at 1000 K and 1 bar"], "adds_to_formation_energy_eV": 0.59}, "unpaired_electrons": {"+2": 0, "+1": 1}, "capture_of_a_carrier": {"charge_before": 1, "captures": "hole", "zero_phonon_line_eV": 2.21, "relaxation_energy_eV": 0.46, "mean_phonon_energy_meV": 90, "huang_rhys_factor": 5.1, "classical_barrier_to_nonradiative_capture_eV": 1.66, "emission_peak_if_radiative_eV": 1.75, "emission_width_at_300_K_eV": 0.49}}, "ground_state": {"method": "r²SCAN", "program": "our DFT code", "energy_above_hull_meV_per_atom": 0, "magnetic_order": "none"}, "notes_on_the_results": {"notes": ["Charges from +2 to 0 were calculated, in a supercell of 72 atoms whose images lie 9.9 Å apart. There, at one mean-value k-point, away from Γ, VASP relaxed six defect structures with PBEsol, and then, with r²SCAN, the best at each charge that the defect held. A relaxation stops, often at its first step in the second functional, once it is predicted to gain under 4 meV more in the first or 8 meV in the second, and that gain is counted. One that runs out of steps may have up to 50 meV left. The size correction (after Kumagai and Oba) uses a static permittivity of 9 to 27 by axis. Of three sites it is on the one that is lowest at a charge of +2, by 0.38 and 0.88 eV in PBEsol. Its other charges were started only there, and on another site its levels may differ.", "Aligned by the mean electrostatic potential, HSE06's valence-band top lies 0.65 eV below r²SCAN's, and its conduction-band bottom 0.52 eV above r²SCAN's, whose gap is 2.52 eV with the supercell's settings. Unless it is said below, a deep level stays put while those edges move, so its depth changes by that edge's shift.", "The level (+1/0) isn't given: a further electron may well be held like the one before it, but this method can't show how deeply. It isn't known whether the defect can turn negative.", "At a charge of +2, its nearest V (at first 1.68 Å away) moves about 0.6 Å outwards. At a charge of +1, with one unpaired electron and 60% of the atoms' spin on one V, its nearest V (at first 1.68 Å away) moves about 0.65 Å outwards.", "At a charge of +1 the defect can capture a hole from the valence-band top, which frees 2.21 eV. The atoms then move, by 1.2 amu^½ Å in mass-weighted distance, and give 0.46 eV to phonons, so the emission peaks at 1.75 eV. Of that relaxation, 0.18 eV is the correction for the cell's size, mostly for the ions' polarisation beyond it. The motion and its forces are only those within the cell. By the forces that set off that motion, the phonons' mean energy is 90 meV, and so the Huang–Rhys factor is 5.1. That makes the band 0.48 eV wide at half its height in the cold, and 0.49 eV at 300 K. The two states' parabolas cross 1.7 eV up, which is the classical barrier to capture without light. Any error in HSE06's gap passes into these energies. Stiff modes rule the phonons' mean energy, so the Huang–Rhys factor is a lower bound. In our tests in GaN, this method's emission peaks were 0.15 to 0.9 eV too low.", "These numbers aren't settled, and are only for information. With the Fermi level at the valence-band top, the formation energy came out at 2.32 eV or less at a charge of 0. A bound isn't a run's energy, but that of the next charge with a weakly bound carrier added.", "O₂ is taken as no richer than at 1000 K and 1 bar, and all else is at 0 K. With the Fermi level less than 1.75 eV above the valence-band top its energy is below zero, so it would form until it had pushed the Fermi level back.", "Another form of this crystal is 1 meV per atom lower, so this one may be unstable to a distortion that this supercell can't hold."]}, "run_times": {"this_property": ["Our DFT code, r²SCAN single point (9 atoms, 100 k-points): 6 s on 4 vCPUs (Intel Xeon 6975P-C).", "Our DFT code, HSE06 single point with band energies (9 atoms, 100 k-points, bands at 6 k-points): 36 s on 16 vCPUs (AMD EPYC).", "Our DFT code, r²SCAN single point with band energies (9 atoms, 225 k-points, bands at 4 k-points): 15 s on 4 vCPUs (Intel Xeon Platinum 8259CL).", "Our DFT code, r²SCAN DFPT Γ-point phonons, permittivity and Born charges with their ground state (9 atoms, 144 k-points, further k-points of its own for the field's response): 14 s on 16 vCPUs (AMD EPYC).", "pydefect, finite-size charge corrections, 12 runs: 2 to 3 s each on 4 vCPUs, summing to 30 s.", "Its runs, timed or not, include those on the perfect crystal, and any on an element, but not those behind its hull of competing phases."]}}